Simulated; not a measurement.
{"formula": "VNi2Ir", "space_group": "I-4m2", "property": "optical response and colour of a metal", "method": {"name": "r²SCAN", "program": "dft", "known_error": "In our tests on 21 metals, its reflectance near 633 nm missed the measured one by 4 percentage points in the median, but by 19 to 28 in copper, TiN and AuAl₂, and in an earlier test by 38 in VN."}, "notes": ["The spectrum is that of independent particles, without local fields or spin–orbit coupling. The free electrons' damping isn't calculated, but taken as 0.1 eV. The transitions between bands are smeared by 0.1 eV, and their lifetimes, which would smooth peaks and dips, are left out.", "A reflectance is a flat surface's at normal incidence, and the colour is that of its mirror reflection in daylight. They and ε are means over polarisations. The film is free-standing and has that mean ε, and the sunlight is AM1.5G. The sphere is far smaller than the wavelength, and a value for a range is a mean over photon energy.", "The lowest plasmon is taken as the first energy at which ε₁ rises through zero with an ε₂ under 2, or under 5 if that zero is sharp. The strongest peak of energy loss can lie far higher. Over 8 eV ε₁ often grazes zero, so the plasmon can be many eV wide, and another zero could have counted. Its energy hasn't been tested against measurement."], "values": {"unscreened_plasma_energy_of_free_electrons_eV": 4.25, "least_unscreened_plasma_energy_over_polarisations_eV": 3.89, "polarisation_of_plasmon_and_onset": "along c", "lowest_plasmon_eV": 12.08, "interband_onset_eV": null, "reflectance_percent": {"450 nm": 74, "550 nm": 69, "633 nm": 65, "650 nm": 64}, "permittivity_at_633_nm": {"ε1": 12, "ε2": 49}, "interband_ε2": {"0.5 eV": 67, "0.75 eV": 48, "1 eV": 40, "1.25 eV": 38, "1.5 eV": 44, "2 eV": 48, "3 eV": 23, "5 eV": 7.2}, "colour_CIELAB": {"L*": 86, "a*": -2, "b*": -4, "C*": 5}, "sunlight_absorbed_by_an_opaque_piece_percent": 34, "daylight_through_a_10_nm_film_percent": 6, "width_of_hyperbolic_range_eV": 0.0, "absorption_of_a_small_sphere_in_water_um2_per_um3": {"400 to 700 nm": 5.8, "700 to 1350 nm": 2.8}, "mean_interband_ε2_from_800_to_2500_nm": 45}, "structure": {"cell": {"a": 3.646, "c": 7.205}, "sites": [["V", "2a", 0, 0, 0], ["Ni", "2b", 0, 0, 0.5], ["Ni", "2c", 0, 0.5, 0.25], ["Ir", "2d", 0, 0.5, 0.75]], "relaxed_in": "r²SCAN", "starting_structure": "a calculated one from the Alexandria database"}, "ground_state": {"method": "r²SCAN", "program": "dft", "energy_above_hull_meV_per_atom": 1, "magnetic_order": "none"}, "notes_on_the_results": {"notes": ["The free electrons' plasma energy is 4.25 eV (3.9 across c and 4.9 along c). The plasmon is given for light polarised along c, where the crystal conducts best. That polarisation's ε₁ first rises through zero at 0.86 eV, but with an ε₂ of 41 that is too damped to count as a plasmon. The lowest zero that is sharp, or has little loss, is the plasmon at 12.08 eV.", "Up to 8 eV, the mean ε₂ of the transitions between bands has a local peak of 60 at 2.3 eV. For light polarised along c, the ε₂ of the transitions between bands is already over 1 at 0.3 eV, the lowest energy that is looked at, so no onset is given. A clear window, in which it stays under 1 just above the plasmon, is looked for only where the plasmon lies under 5 eV.", "At 633 nm, depending on the polarisation, it reflects 66% across c and 61% along c, a contrast of 5 points.", "The absorption of a small sphere of it in water has no strong, clear peak between 0.5 and 5 eV, but rises to 67 μm² per μm³ by 5 eV. The sphere's plasmon needs ε₁ near −3.5 and a small ε₂.", "From 0.53 eV to 0.85 eV, ε₁ is negative for one polarisation and positive for another, and that is the widest of several such stretches. But to count as hyperbolic it has to be larger in size than ε₂ in both, and no such range is 0.05 eV wide. Within that stretch it comes nearest at 0.76 eV, where ε is 13 + 58i across c and −12 + 39i along c."]}, "run_times": {"this_property": ["r²SCAN single point with independent-particle optics (4 atoms, 1,152 k-points, 288-point k-mesh for the optics, 71 bands, k·p interpolation between the k-points): 39 s on 4 vCPUs (AMD EPYC)."]}}